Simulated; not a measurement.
{"formula": "Ag2CuPtO4", "space_group": "P2/m", "property": "magnetic ground state among collinear orders", "method": {"name": "r²SCAN", "program": "dft", "known_error": "On insulators without a U in our tests, it told rightly whether a magnet has a net moment or is an antiferromagnet in 124 of 135, missed measured ordered moments by 0.4 μB on average, and gave an order to 9 of 22 that really have none. Its competing phases and elements may have used one too. Put on one zero, their energies agreed within 0.13 meV per atom in nine of ten, but about one magnetic run in fifty ended in another state."}, "notes": ["The moments are spins alone, and a site's is that within a sphere whose radius is about 0.4 of its atom's shortest bond.", "The values with spin–orbit coupling rest on a further run, with no atom moved and the spins started along c. All the others leave it out."], "caution": "Some of these results are doubtful; see the notes after them.", "structure": {"cell": {"a": 6.395, "b": 3, "c": 6.293, "beta": 119.45}, "sites": [["Ag", "1a", 0, 0, 0], ["Ag", "1d", 0.5, 0, 0], ["Cu", "1c", 0, 0, 0.5], ["Pt", "1h", 0.5, 0.5, 0.5], ["O", "2m", 0.3675, 0, 0.2578], ["O", "2n", 0.2085, 0.5, 0.5423]], "relaxed_in": "r²SCAN", "starting_structure": "a calculated one, made by putting other elements into a structure from the Materials Project or the Crystallography Open Database and relaxing it with the learned potential PET-OMat"}, "values": {"magnetic_order": "antiferromagnetic", "kind_of_order_is_decided_in_this_method": true, "net_moment_μB_per_formula_unit": 0.0, "site_moments_μB": {"Cu": [0.53, -0.53]}, "with_spin_orbit": {"sizes_of_spin_moments_μB": {"Cu": 0.54}}, "without_it_on_the_same_k_points": {"sizes_of_spin_moments_μB": {"Cu": 0.54}}, "list_of_orders": [{"order": "the ground state's order (spins opposed in all of the Cu–Cu pairs at 3.00 Å, none at 6.29 Å and all at 6.40 Å)", "energy_meV_per_magnetic_atom": -109}, {"order": "spins opposed in all of the Cu–Cu pairs at 3.00 Å, none at 6.29 Å and none at 6.40 Å", "energy_meV_per_magnetic_atom": -79}, {"order": "spins opposed in all of the Cu–Cu pairs at 3.00 Å, all at 6.29 Å and half at 6.40 Å", "energy_meV_per_magnetic_atom": -79}, {"order": "spins opposed in none of the Cu–Cu pairs at 3.00 Å, all at 6.29 Å and half at 6.40 Å (0.4 μB on Cu)", "energy_meV_per_magnetic_atom": 0.0}, {"order": "parallel spins (0.3 μB on Cu)", "energy_meV_per_magnetic_atom": 0}]}, "ground_state": {"method": "r²SCAN", "program": "dft", "energy_above_hull_meV_per_atom": 0}, "notes_on_the_results": {"notes": ["By their coarse meshes of k-points, the list's energies can be several meV off.", "Spins are opposed in all of the Cu–Cu pairs at 3.00 Å. The spins form alternating (110) layers, 2.6 Å apart.", "This is the lowest state found from 25 collinear starts. The list's distances and energies, per Cu, are from rougher runs with fewer k-points, on one structure close to the final one. With the two compared states relaxed and with the full k-points, this state lies 85 meV per Cu below parallel spins. The list leaves out further states, from +6.7 up. In the list, the states at 0.0 and 0 are metals.", "Without a U, the gap in r²SCAN of a compound with moments on an open d shell can be several times too narrow."]}}